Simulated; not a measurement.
{"formula": "Nb12In3Ga", "space_group": "Pmmm", "property": "orbital make-up of the electronic states", "method": {"name": "r²SCAN, with Löwdin's projections of the states", "program": "our DFT code", "known_error": "In our tests on 61 crystals, our DFT code and VASP agreed within 0.05 eV on a centre and 1 point on a share nine times in ten, but another choice of orbitals often changes a share by 10 to 60% of itself, and typically moves a centre by 0.1 eV, or by 0.3 for an early metal's d and 0.7 for a metal's p."}, "notes": ["Our DFT code projects the states on free atoms' orbitals, made orthogonal by Löwdin's method, and our own script averages over energy, so counts and shares are approximate.", "A shell's centre is the mean energy of the middle 80% of its filled states, over all its element's atoms, and its marks are the means around their 10% and 90% points. Its count includes its share of the bonds, so a formally empty shell has one too.", "Energies are from the Fermi level, and states are counted down to −17 eV. A shell may have gaps between its marks, so its centre is a mean and needn't be a level. Weight in a distant band can pull a mark far out, and the centre too.", "Densities of states are of both spins, and are converged to about 5%, except beside narrow peaks and in dips. Those at the Fermi level are averaged over about 0.1 eV, so beside a steep edge they take in its tail.", "The rest of the states lies in shells that aren't named, such as most elements' outer s, or in no orbital, as between the atoms. Most metals' empty p shells aren't projected on, so their neighbours' counts and shares take in part of that weight.", "These states are calculated without spin–orbit coupling, which would split In 5p."], "values": {"filled_shells": {"Nb 4d": {"electrons_per_atom": 4.3, "centre_eV": -1.79, "lower_mark_eV": -3.9, "upper_mark_eV": -0.3}, "In 5s": {"electrons_per_atom": 1.0, "centre_eV": -6.51, "lower_mark_eV": -7.4, "upper_mark_eV": -3.6}, "In 5p": {"electrons_per_atom": 2.3, "centre_eV": -2.61, "lower_mark_eV": -4.2, "upper_mark_eV": -0.8}, "Ga 4s": {"electrons_per_atom": 1.0, "centre_eV": -7.01, "lower_mark_eV": -7.8, "upper_mark_eV": -4.2}, "Ga 4p": {"electrons_per_atom": 2.3, "centre_eV": -2.68, "lower_mark_eV": -4.2, "upper_mark_eV": -0.9}}, "states_at_the_fermi_level_per_eV_per_atom": 1.38, "mean_states_per_eV_per_atom_in_ranges_from_the_fermi_level": {"−1.5 to 0 eV": 0.96, "−0.3 to 0 eV": 1.2, "0 to 0.3 eV": 1.38, "0 to 1.5 eV": 0.62}, "shares_at_the_fermi_level_percent": {"Nb 4d": 84, "In 5p": 6, "Ga 4p": 2, "the rest": 8}, "states_at_the_fermi_level_per_eV_per_atom_of_its_element": {"Nb 4d": 1.55, "In 5s": 0.036, "In 5p": 0.44, "Ga 4s": 0.051, "Ga 4p": 0.42}}, "structure": {"cell": {"a": 5.268, "b": 5.288, "c": 10.525}, "sites": [["Nb", "2i", 0.2465, 0, 0], ["Nb", "2j", 0.2637, 0, 0.5], ["Nb", "2r", 0, 0.5, 0.1277], ["Nb", "2r", 0, 0.5, 0.3793], ["Nb", "4v", 0.5, 0.2533, 0.2588], ["In", "1f", 0.5, 0.5, 0], ["In", "2q", 0, 0, 0.2506], ["Ga", "1h", 0.5, 0.5, 0.5]], "relaxed_in": "r²SCAN", "starting_structure": "a calculated one from the Alexandria database"}, "ground_state": {"method": "r²SCAN", "program": "our DFT code", "energy_above_hull_meV_per_atom": 39, "magnetic_order": "none"}, "notes_on_the_results": {"notes": ["Within 1.5 eV of the Fermi level the density of states, per eV and atom and averaged over about 0.1 eV, is highest (1.51) at −0.40 eV. It stays above half of that from −0.62 to +0.33 eV. Within 1.5 eV of the Fermi level it is lowest (0.29) at +0.65 eV."]}, "run_times": {"this_property": ["Our DFT code, r²SCAN single point with density of states (16 atoms, 196 k-points, 1,183-point k-mesh for the density of states): 87 s on 16 vCPUs (Intel Xeon)."]}}